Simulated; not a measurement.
{"formula": "Ba2Mo15Se19", "space_group": "R-3c", "property": "Bader charges", "method": {"name": "r²SCAN, with Bader's analysis of the density", "program": "our DFT code", "known_error": "In our tests on over 100 crystals, our DFT code's and VASP's mean charges of an element differed by 0.01 e in the median, and by about 0.3 e at most, in perchlorates, where our DFT code's match a calculation with all the electrons."}, "notes": ["Sites are numbered by element in the order of the structure's list, and are given only where an element's atoms differ by 0.05 e or more.", "A Bader charge is not an oxidation state: in a salt it's usually smaller, and in an alloy it also counts how the atoms share the space.", "Our own script averages the atoms' charges, and gives any maximum of the density on a bond between two like atoms of a non-metal or metalloid to those atoms.", "Electrons between the atoms, as in an electride, count as an atom's unless the density has a maximum there."], "values": {"mean_charges_e": {"Ba": 1.56, "Mo": 0.82, "Se": -0.81}, "charges_of_unlike_sites_e": {"Mo1": 0.7, "Mo2": 0.83, "Mo3": 0.87, "Se1": -0.73, "Se2": -0.73, "Se3": -0.83, "Se4": -0.79, "Se5": -0.89}, "mean_basin_volumes_Å3": {"Ba": 29.6, "Mo": 14.1, "Se": 29.1}}, "structure": {"cell": {"a": 9.937, "c": 57.814}, "sites": [["Ba", "12c", 0, 0, 0.1162], ["Mo", "18e", 0.1554, 0, 0.25], ["Mo", "36f", 0.0091, 0.1553, 0.7112], ["Mo", "36f", 0.0163, 0.1615, 0.9809], ["Se", "12c", 0, 0, 0.0544], ["Se", "12c", 0, 0, 0.1757], ["Se", "18e", 0.6964, 0, 0.25], ["Se", "36f", 0.0145, 0.3821, 0.684], ["Se", "36f", 0.0164, 0.3745, 0.9529]], "relaxed_in": "r²SCAN", "starting_structure": "a calculated one from the Materials Project"}, "ground_state": {"method": "r²SCAN", "program": "our DFT code", "energy_above_hull_meV_per_atom": 0, "magnetic_order": "none"}, "notes_on_the_results": {"notes": ["The remaining notes are on the crystal's structure and ground state.", "The ground state's Fermi level lies about 0.1 eV below a gap of about 0.8 eV, with 8 holes between them for every 72 atoms."]}, "run_times": {"this_property": ["Our DFT code, r²SCAN single point with Bader charges (72 atoms, 50 k-points): 84 s on 16 vCPUs (AMD EPYC)."]}}